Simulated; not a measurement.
{"formula": "Rb3KCaCl6", "space_group": "R-3c", "property": "spin–orbit splittings at the band edges", "method": {"name": "r²SCAN with spin–orbit coupling", "program": "dft", "known_error": "In our tests on 11 semiconductors with no atom heavier than tellurium, r²SCAN's split-off energies were typically 5% under the measured ones (in Carrier and Wei, arXiv:cond-mat/0403409), while its gaps are usually too narrow, and its spin splittings have had only one test against measurement (Sakano et al., arXiv:1205.3005)."}, "notes": ["The bands, and so the gap, were made self-consistent with spin–orbit coupling, with no atom moved.", "The crystal has an inversion, which with time reversal keeps every level twofold, so no band's spins are split.", "The remaining notes are on the crystal's structure and ground state.", "The gap of a halide in r²SCAN+rVV10 is typically 25 to 35% too narrow, by our tests."], "values": {"r²SCAN_gap_without_the_coupling_eV": 5.92, "r²SCAN_gap_with_the_coupling_eV": 5.87, "valence_top_at": "Γ", "conduction_bottom_at": "Γ", "valence_spin_splitting_meV": 0, "valence_spin_splitting_coefficient_α_eV_Å": 0, "conduction_spin_splitting_meV": 0, "conduction_spin_splitting_coefficient_α_eV_Å": 0}, "structure": {"cell": {"a": 12.491, "c": 15.159}, "sites": [["Rb", "18e", 0.3742, 0, 0.25], ["K", "6a", 0, 0, 0.25], ["Ca", "6b", 0, 0, 0], ["Cl", "36f", 0.0271, 0.1877, 0.3942]], "relaxed_in": "r²SCAN+rVV10", "starting_structure": "a guess, made by putting other elements into another crystal's structure, and relaxing or resizing it with learned potentials"}, "ground_state": {"method": "r²SCAN+rVV10", "program": "dft", "energy_above_hull_meV_per_atom": 0, "magnetic_order": "none"}, "notes_on_the_results": {"notes": ["Without the coupling, neither edge is a threefold level that lies clear of the other bands, so no split-off energy is given."]}, "run_times": {"this_property": ["r²SCAN single point, 2 runs (22 atoms): 21 s (3×3×3 k-mesh) and 32 s (54 k-points) on 4 vCPUs (Intel Xeon).", "r²SCAN single point with band energies (22 atoms, 3×3×3 k-mesh, bands at 27 k-points): 11 s on 16 vCPUs (Intel Xeon).", "r²SCAN single point with band energies (22 atoms, 3×3×3 k-mesh, bands at 3 k-points): 27 s on 4 vCPUs (Intel Xeon).", "r²SCAN+SOC single point with band energies (22 atoms, 3×3×3 k-mesh, with a search for the band edges over many further k-points): 11 s on 16 vCPUs (AMD EPYC).", "Together these used 11 vCPU-minutes."]}}